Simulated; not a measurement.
{"formula": "CaAg2PuCl8", "space_group": "P2/m", "property": "band gap", "method": {"name": "HSE06, without phonons or spin–orbit coupling", "program": "dft", "known_error": "We have no test on such magnets, and in our tests on four magnetic dioxides of actinides HSE06 missed the measured gap by 0.3 eV on average."}, "notes": ["Whether the gap is direct is judged in the zone of the magnetic cell, which is twice as large as the crystal's primitive cell and folds its bands.", "Spin–orbit coupling, which is left out, splits a partly filled f shell, and may change this gap markedly.", "The remaining notes are on the crystal's structure and ground state.", "A partly filled 5f shell has several states in r²SCAN, and a calculation can end in one that is up to 0.1 eV per atom above the lowest, with another gap and another ranking of the magnetic orders.", "r²SCAN puts the filled 5f levels of plutonium too high and the empty ones too low, so the real gap may be much wider than r²SCAN's, as it was by 1.5 to 2 eV in our tests of three dioxides.", "r²SCAN+rVV10 can choose the wrong magnetic order, or give one to a crystal that really has none."], "caution": "The crystal's structure or ground state is in some doubt; see the notes after the results.", "structure": {"cell": {"a": 6.081, "b": 8.136, "c": 6.377, "beta": 92.54}, "sites": [["Ag", "2i", 0, 0.2421, 0], ["Ca", "1g", 0.5, 0, 0.5], ["Pu", "1h", 0.5, 0.5, 0.5], ["Cl", "2m", 0.2385, 0, 0.1576], ["Cl", "2n", 0.2366, 0.5, 0.1645], ["Cl", "4o", 0.2658, 0.2609, 0.6552]], "relaxed_in": "r²SCAN+rVV10", "starting_structure": "a calculated one from the Alexandria database"}, "values": {"band_gap_eV": 1.16, "gap_type": "direct", "least_direct_gap_eV": 1.16, "band_gap_with_spin_orbit_eV": null}, "ground_state": {"method": "r²SCAN+rVV10", "program": "dft", "energy_above_hull_meV_per_atom": 32, "band_gap_eV": 0.43, "band_gap_with_spin_orbit_eV": 0.41, "magnetic_order": "antiferromagnetic", "kind_of_order_is_decided_in_this_method": false}, "notes_on_the_results": {"notes": ["HSE06 with spin–orbit coupling isn't set up here for magnets. The change that the coupling makes in r²SCAN+rVV10 would leave a gap of 1.15 eV, but what it does to this partly filled shell there needn't hold in HSE06.", "The remaining notes are on the crystal's structure and ground state.", "The ground state's moments on plutonium are the spins alone, without the orbital moments that spin–orbit coupling brings. The real moments on plutonium, and their order, may be quite different, or they may vanish.", "The magnetic order is undecided, since the lowest states are too close to rank with confidence.", "The gap depends on the order: in r²SCAN+rVV10 and on the same k-points, another state, with a net moment of 4.0 μB per formula unit, has a gap that is 0.10 eV narrower.", "A run with spin–orbit coupling can settle in several states, so it was started both afresh and from the saved density of a run without the coupling. The start from the density gives the values with the coupling, since it ended 68 meV per Pu atom below the fresh start, which had a gap of 0.29 eV. These starts can't rule out a still lower state. Each run that read the density was on the DFT code, and its time includes a repeat of the run that saved it."]}, "run_times": {"this_property": ["HSE06 single point with band energies (24 atoms, 12 k-points, bands at 8 k-points, spin-polarised): 26 min on 16 vCPUs (Intel Xeon).", "HSE06 single point with band energies (24 atoms, 12 k-points, bands at 8 k-points, spin-polarised): 12 min on 32 vCPUs (Intel Xeon).", "PBEsol+U single point, 2 runs (24 atoms, 5 k-points, spin-polarised): 32 to 34 s each on 4 vCPUs (Intel Xeon).", "PBEsol+U search for the lowest filling of the orbitals (24 atoms, 5 k-points, spin-polarised, light settings): 3.4 min on 4 vCPUs (Intel Xeon).", "Together these used 14 vCPU-hours."]}}